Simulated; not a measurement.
{"formula": "NbWMo", "space_group": "P3m1", "property": "Bader charges", "method": {"name": "r²SCAN, with Bader's analysis of the density", "program": "our DFT code", "known_error": "In our tests on over 100 crystals, our DFT code's and VASP's mean charges of an element differed by 0.01 e in the median, and by about 0.3 e at most, in perchlorates, where our DFT code's match a calculation with all the electrons."}, "notes": ["A Bader charge is not an oxidation state: in a salt it's usually smaller, and in an alloy it also counts how the atoms share the space.", "Our own script averages the atoms' charges, and gives any maximum of the density on a bond between two like atoms of a non-metal or metalloid to those atoms.", "Electrons between the atoms, as in an electride, count as an atom's unless the density has a maximum there.", "The values leave out spin–orbit coupling."], "caution": "The crystal's structure or ground state is in some doubt; see the notes after the results.", "values": {"mean_charges_e": {"Nb": 0.61, "W": -0.46, "Mo": -0.15}, "mean_basin_volumes_Å3": {"Nb": 14.4, "W": 18.3, "Mo": 16.4}}, "structure": {"cell": {"a": 4.522, "c": 2.776}, "sites": [["Nb", "1a", 0, 0, 0], ["W", "1b", "1/3", "2/3", 0.3474], ["Mo", "1c", "2/3", "1/3", 0.6707]], "relaxed_in": "r²SCAN", "starting_structure": "a calculated one from the Alexandria database"}, "ground_state": {"method": "r²SCAN", "program": "our DFT code", "energy_above_hull_meV_per_atom": 35, "magnetic_order": "none"}, "notes_on_the_results": {"notes": ["The remaining notes are on the crystal's structure and ground state.", "Another structure of this formula, one from Alexandria in space group I4mm, lies 20 meV per atom below the crystal."]}, "run_times": {"this_property": ["Our DFT code, r²SCAN single point with Bader charges (3 atoms, 4,608 k-points): 30 s on 4 vCPUs (Intel Xeon)."]}}